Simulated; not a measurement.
{"formula": "SrCaZn2F8", "space_group": "I-4", "property": "relaxed structure and formation energy", "method": {"name": "r²SCAN", "program": "dft", "known_error": "On oxides and halides in our tests, it missed measured formation enthalpies by 0.07 eV per atom and volumes by 1% on average. Its competing phases and elements may have used any of our builds. Put on one zero, their energies agreed within 0.13 meV per atom in nine of ten, but about one magnetic run in fifty ended in another state."}, "notes": ["A learned potential took the relaxation's first steps, and DFT finished it. No distortion of lower symmetry was looked for, except any that an order of spins or orbitals brings, so the crystal may be unstable against one.", "The hull is built from a list of measured and predicted phases of these elements, in the same method. Most of those were relaxed by a learned potential and then loosely by DFT, which in a few left the potential's cell as it was.", "A label such as Zn1 counts that element's sites, in the structure's order.", "The formation energy is relative to fcc Sr (ferromagnetic in r²SCAN, unlike the real metal; the moments lower that metal by about 8 meV per Sr atom), fcc Ca, hcp Zn and F₂ molecules.", "Our list of phases has no other structure of this formula, so none was compared.", "The gap of a halide in r²SCAN is typically 25 to 35% too narrow, by our tests."], "values": {"formation_energy_eV_per_atom": -3.397, "energy_above_hull_meV_per_atom": 20, "cohesive_energy_eV_per_atom": 4.55, "band_gap_eV": 5.87, "gap_is_direct": true, "least_direct_gap_eV": 5.87, "density_g_per_cm3": 4.21, "volume_Å3_per_atom": 13.5, "magnetic_order": "none", "dimensions_of_bonding": 3, "is_polar": false, "nearest_neighbours_Å": {"Zn–F": 1.92, "Ca–F": 2.35, "Sr–F": 2.45}, "neighbours": {"Sr": "8 F (4 at 2.45 and 4 at 2.49 Å) [SrF₈ triangular dodecahedron]", "Ca": "8 F (4 at 2.35 and 4 at 2.38 Å) [CaF₈ triangular dodecahedron]", "Zn1": "4 F at 1.92 Å [ZnF₄ tetrahedron, angles 106 to 116°]", "Zn2": "4 F at 1.92 Å [ZnF₄ tetrahedron, angles 104 to 121°]", "F1": "1 Zn at 1.92 Å, 1 Ca at 2.38 Å and 1 Sr at 2.45 Å", "F2": "1 Zn at 1.92 Å, 1 Ca at 2.35 Å and 1 Sr at 2.49 Å"}, "shortest_distances_of_other_pairs_Å": {"Sr–Zn": 3.78, "Ca–Zn": 3.78, "Sr–Ca": 3.89, "Zn–Zn": 3.89}, "lowest_mixture_of_other_formulas": [{"formula": "ZnF2", "space_group": "P4_2/mnm", "share_of_atoms": 0.5, "formation_energy_eV_per_atom": -2.591, "structure_is_from": "the Materials Project"}, {"formula": "CaF2", "space_group": "Fm-3m", "share_of_atoms": 0.25, "formation_energy_eV_per_atom": -4.245, "structure_is_from": "the Materials Project"}, {"formula": "SrF2", "space_group": "Fm-3m", "share_of_atoms": 0.25, "formation_energy_eV_per_atom": -4.24, "structure_is_from": "the Materials Project"}], "energy_above_that_mixture_meV_per_atom": 20}, "structure": {"cell": {"a": 5.352, "c": 11.311}, "sites": [["Sr", "2a", 0, 0, 0], ["Ca", "2c", 0, 0.5, 0.25], ["Zn", "2b", 0, 0, 0.5], ["Zn", "2d", 0, 0.5, 0.75], ["F", "8g", 0.1619, 0.258, 0.4096], ["F", "8g", 0.1804, 0.756, 0.8332]], "relaxed_in": "r²SCAN", "before_relaxation": {"source": "a calculated one from the Alexandria database", "space_group": "I-4", "cell": {"a": 5.445, "c": 11.514}, "sites": [["Sr", "2a", 0, 0, 0], ["Ca", "2c", 0, 0.5, 0.25], ["Zn", "2b", 0, 0, 0.5], ["Zn", "2d", 0, 0.5, 0.75], ["F", "8g", 0.1597, 0.2628, 0.4116], ["F", "8g", 0.177, 0.7602, 0.8309]]}}, "notes_on_the_results": {"notes": ["Through its 8 F, Sr shares edges with 4 Ca, and corners with 8 Zn. Through its 8 F, Ca shares edges with 4 Sr, and corners with 8 Zn. Through its 4 F, each Zn shares corners with 4 Sr and 4 Ca.", "No moments survive from a start with parallel spins.", "The band gap is direct, at Γ."]}, "run_times": {"relaxation_and_ground_state": ["The learned potential PET-MAD, first guess at the structure, which DFT may not use (12 atoms): 11 s on 4 vCPUs (AMD EPYC).", "r²SCAN single point, 2 runs (12 atoms): 14 s (75 k-points, spin-polarised) and 18 s (245 k-points) on 4 vCPUs (AMD EPYC).", "r²SCAN relaxation (12 atoms, 75 k-points, 5 steps): 14 s on 4 vCPUs (AMD EPYC).", "r²SCAN single point with band energies, 2 runs (12 atoms, 75 k-points): 10 s (bands at 3 k-points) and 23 s (bands at 80 k-points) on 4 vCPUs (AMD EPYC).", "Together these used 6.0 vCPU-minutes."]}}